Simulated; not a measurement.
{"material": "amorphous SiO₂/largely crystalline HfO₂ with an oxide layer of 50% Al and 50% Ce, at 10.9×10¹⁴ cations/cm²", "family": "thinner and thicker dipole layers between amorphous silica and largely crystalline hafnia", "design": {"dopant": "Al", "codopant": "Ce", "share": 50, "cations": 12}, "added_cations_1e14_per_cm2": {"Al": 5.44, "Ce": 5.44}, "method": "Learned potentials made this structure. NEP89 quenched the two films, and PET-MAD relaxed them, and then, with every mass set to 25 u, melted the middle of the stack at 5000 K, held it at 3200 K for 4.5 ps, cooled it to 1400 K in 9 ps and then to 100 K, and relaxed it. r²SCAN at 500 eV (PAW, Γ point, dipole correction) then relaxed it for up to 12 steps, towards 0.12 eV/Å. Atoms tagged 0 stayed where the potentials put them, and those tagged 2 moved as one body. The undoped stacks' and crystalline oxides' values were calculated beforehand in the DFT code, with the same PAW files. A threshold shift is the vacuum step of a blank, which is the same stack with a layer of HfO₂, less this stack's. The blank's layer has as many cations as this one. What HSE06 adds to the blank is taken from a blank with eight. No cell was tested for whether bonds still join the silica to the hafnia.", "check_against_measurements": "At this dose the method failed its check. With La, Al and Y, mean shifts from the blank were 0.37 V off, where predicting no shift gives 0.29, though the three came out in the measured order. From the stack with no layer, which wasn't the check's zero, they were 0.20 V off. The measured values were interpolated or scaled from other doses, and the other elements and quantities are unchecked at this one. Measured with Al alone, in other stacks: +40 mV for each 10¹⁴/cm² (Suarez-Segovia et al., IEEE Electron Device Letters), and +0.12 V for 0.56 nm of its oxide (Zheng et al., IEEE Transactions on Electron Devices, 2022). No measured shift was compared for Ce.", "limits": "There is no silicon channel, gate metal or fixed charge, and the layer was put at the interface by hand. The potentials have no explicit long-range electrostatics. PET-MAD's energies favour large dipoles more than r²SCAN's do, so it probably exaggerates differences between layers. The slab's free faces can set its gap. The melt's height is fixed by an assumed volume for each oxide, which the added thickness mostly repeats.", "note": "This is one small glass. Its step scatters from glass to glass by 0.6 to 1.2 V, depending on the layer, so only the mean of many is a prediction. A state's shares are as the DFT code divides it among the atoms, and another division would give other shares.", "zero_of_the_shifts": "The blank only adds HfO₂ to HfO₂, which should shift nothing, yet its vacuum step lies 0.41 ± 0.05 V from that of the stack with no layer, for an unknown cause. So the zero of these shifts is unsure by about that much, and those from the blank were mostly more negative than the measured ones.", "threshold_shift_of_all_cells_V": {"mean": -0.475, "standard_error": 0.065, "cells": 122, "mean_from_the_stack_with_no_layer": -0.058}, "r2SCAN": {"vacuum_step_hafnia_less_silica_eV": -0.151, "slab_gap_eV": 0.69, "highest_filled_state_shares": {"O": 0.95, "Si": 0.0, "Hf": 0.04, "Al": 0.0, "Ce": 0.0}, "lowest_empty_state_shares": {"O": 0.04, "Si": 0.0, "Hf": 0.0, "Al": 0.0, "Ce": 0.96}, "threshold_shift_V": -1.413, "largest_force_left_eV_per_angstrom": 0.114, "dopants": {"Al": {"effective_coordination_number": 4.08, "oxygen_bond_angstrom": 1.782, "share_of_its_oxygens_on_Si": 0.59, "share_of_its_oxygens_on_Hf": 0.27}, "Ce": {"effective_coordination_number": 4.68, "oxygen_bond_angstrom": 2.223, "share_of_its_oxygens_on_Si": 0.55, "share_of_its_oxygens_on_Hf": 0.31}}, "Si_O_Si_bridges": 36, "oxygens_on_one_Si": 25, "O_O_bonds": 0}, "structure_from_the_learned_potentials": {"cell_angstrom": [10.5, 10.5, 30.0], "elements": "O O O O O O Si O O O O O Si Si O O Si O O Si O O Si Si O O O Si O Si Si O O O O O Si O O O Si O O Si Si Si O Si Si Si Si Si O O Si Si O O O O O Si O O Si O O O O O O O Hf O Hf Hf O Hf Hf Hf O Hf O O O O O O O Hf Hf O Hf Hf O O O O Hf O O O Hf O O O O Hf O O O O O Hf O O O Hf Hf Hf O Hf O O O Hf Hf O O O O O O O O O O Hf Hf O O O Hf O O Al O Ce O O O O O O O Ce Al O Al Ce O O O Al Ce O Ce O Al O O O O O O Al Ce", "tags": "110111010000111101000011111101010110011010100010111110011111100110000001211121212222122121212111212211212112111221112111122221221122122221211122111111111111111111111111111111111", "positions_angstrom": [[1.11, 2.982, 12.727], [6.655, 0.436, 10.564], [5.738, 10.232, 6.153], [3.971, 6.778, 15.837], [4.905, 1.646, 17.458], [8.345, 8.829, 9.948], [6.43, 6.566, 7.381], [1.364, 5.653, 11.676], [1.25, 0.537, 7.266], [0.655, 1.933, 5.146], [3.642, 8.702, 6.591], [6.142, 5.999, 8.903], [6.834, 9.101, 13.827], [5.12, 6.952, 9.966], [10.062, 1.294, 8.916], [9.521, 4.104, 13.318], [0.728, 7.141, 7.782], [4.801, 2.146, 9.838], [9.621, 7.134, 5.235], [8.644, 1.46, 8.12], [10.139, 5.967, 7.539], [3.02, 0.403, 5.473], [5.854, 1.794, 11.01], [10.052, 2.573, 12.799], [6.018, 10.421, 14.211], [7.565, 9.29, 12.341], [0.959, 10.368, 11.946], [1.028, 5.891, 15.835], [0.461, 9.756, 5.04], [7.085, 4.194, 17.333], [0.999, 1.764, 8.303], [4.647, 6.248, 11.321], [2.16, 6.698, 7.13], [0.813, 7.166, 9.43], [3.43, 10.458, 10.463], [4.944, 6.432, 6.667], [1.363, 0.512, 5.649], [7.817, 2.473, 9.052], [10.253, 7.673, 11.686], [7.773, 0.113, 7.894], [3.625, 1.104, 9.407], [8.379, 9.39, 5.724], [3.55, 4.009, 19.039], [7.14, 9.61, 6.781], [4.124, 10.233, 6.53], [3.674, 7.267, 7.302], [5.808, 7.857, 13.691], [10.28, 2.947, 6.13], [1.181, 7.132, 11.083], [8.601, 6.532, 16.273], [1.425, 8.791, 15.499], [8.287, 3.157, 10.451], [5.096, 1.54, 12.381], [0.056, 8.493, 7.187], [9.87, 8.713, 5.734], [7.075, 9.394, 10.759], [3.46, 1.422, 19.425], [9.338, 2.316, 11.34], [6.86, 3.084, 11.31], [9.7, 1.294, 13.722], [8.837, 4.628, 10.131], [9.252, 5.818, 6.183], [8.962, 2.128, 6.668], [5.902, 8.324, 10.405], [4.654, 0.568, 13.61], [9.746, 4.379, 5.539], [3.961, 7.389, 8.897], [6.796, 8.162, 7.444], [7.65, 5.815, 6.589], [4.055, 0.388, 8.024], [0.745, 3.134, 7.446], [2.249, 1.97, 9.256], [5.184, 6.604, 23.43], [8.724, 6.815, 21.3], [5.354, 0.119, 18.917], [8.659, 5.544, 19.652], [5.183, 2.72, 24.903], [6.898, 8.239, 20.785], [3.433, 4.016, 24.533], [1.651, 0.262, 19.666], [1.684, 2.72, 24.905], [6.935, 9.267, 24.53], [10.434, 0.237, 23.144], [6.933, 2.766, 22.948], [2.72, 9.516, 16.087], [5.186, 7.972, 24.901], [5.183, 10.412, 24.955], [7.107, 9.438, 19.164], [3.432, 2.765, 22.948], [3.701, 8.252, 17.253], [3.434, 9.266, 24.53], [8.679, 1.56, 21.273], [6.931, 4.016, 24.533], [10.369, 2.95, 20.853], [5.094, 9.371, 20.65], [1.674, 4.048, 20.876], [3.434, 0.238, 23.141], [1.436, 7.393, 16.433], [8.682, 6.602, 23.431], [10.437, 8.017, 22.944], [10.314, 6.741, 19.316], [8.603, 4.094, 21.064], [10.434, 9.264, 24.532], [1.252, 4.843, 17.035], [3.435, 5.489, 23.144], [10.217, 4.124, 19.12], [8.358, 3.047, 17.174], [1.683, 6.602, 23.428], [10.388, 1.551, 19.375], [0.014, 9.55, 19.293], [5.194, 1.655, 21.359], [8.684, 7.971, 24.902], [8.683, 10.413, 24.96], [6.892, 2.794, 20.814], [4.973, 5.155, 14.104], [1.656, 1.581, 21.291], [10.435, 2.764, 22.951], [8.681, 0.182, 19.52], [10.449, 8.187, 20.813], [3.512, 2.866, 20.87], [1.743, 1.937, 17.573], [5.185, 1.353, 23.43], [3.435, 8.015, 22.946], [1.683, 5.162, 24.956], [5.183, 5.162, 24.957], [5.23, 5.504, 19.498], [1.684, 1.352, 23.432], [8.685, 2.721, 24.906], [6.94, 4.066, 19.047], [6.933, 1.396, 19.361], [8.68, 5.162, 24.959], [6.932, 5.488, 23.143], [1.738, 6.851, 21.158], [6.937, 8.017, 22.945], [1.683, 7.97, 24.9], [6.936, 0.24, 23.143], [1.685, 10.412, 24.958], [3.414, 8.185, 20.75], [10.433, 4.016, 24.535], [1.741, 9.394, 21.154], [5.068, 6.849, 21.243], [8.699, 9.303, 21.073], [8.686, 1.354, 23.434], [10.431, 5.488, 23.145], [8.245, 5.45, 17.454], [8.964, 9.5, 16.349], [9.949, 6.049, 15.513], [8.718, 6.732, 10.3], [3.785, 3.665, 16.367], [6.914, 6.662, 19.502], [3.695, 9.862, 13.124], [5.691, 5.277, 17.422], [2.472, 8.018, 11.448], [8.935, 0.36, 17.428], [1.44, 8.392, 13.943], [7.129, 4.962, 13.522], [0.862, 4.681, 13.047], [7.479, 6.238, 15.141], [2.592, 9.762, 11.767], [10.075, 9.667, 13.163], [5.26, 9.323, 17.409], [4.153, 1.573, 14.716], [8.166, 9.162, 14.753], [5.009, 2.438, 15.9], [3.896, 6.97, 13.356], [8.733, 7.925, 17.014], [10.258, 2.424, 17.226], [0.073, 9.678, 15.605], [4.671, 5.144, 15.939], [3.022, 9.341, 18.956], [6.396, 3.601, 15.84], [5.22, 4.127, 20.967], [3.645, 6.831, 18.995], [1.689, 5.471, 14.405], [7.595, 6.242, 12.003], [3.398, 2.604, 17.844], [1.595, 5.435, 19.209]]}, "structure_after_r2SCAN": {"cell_angstrom": [10.5, 10.5, 30.0], "elements": "O O O O O O Si O O O O O Si Si O O Si O O Si O O Si Si O O O Si O Si Si O O O O O Si O O O Si O O Si Si Si O Si Si Si Si Si O O Si Si O O O O O Si O O Si O O O O O O O Hf O Hf Hf O Hf Hf Hf O Hf O O O O O O O Hf Hf O Hf Hf O O O O Hf O O O Hf O O O O Hf O O O O O Hf O O O Hf Hf Hf O Hf O O O Hf Hf O O O O O O O O O O Hf Hf O O O Hf O O Al O Ce O O O O O O O Ce Al O Al Ce O O O Al Ce O Ce O Al O O O O O O Al Ce", "tags": "110111010000111101000011111101010110011010100010111110011111100110000001211121212222122121212111212211212112111221112111122221221122122221211122111111111111111111111111111111111", "positions_angstrom": [[1.078, 2.831, 12.608], [6.661, 0.371, 10.628], [5.738, 10.232, 6.153], [3.981, 6.57, 15.736], [4.877, 1.468, 17.443], [8.334, 8.746, 9.879], [6.43, 6.566, 7.381], [1.235, 5.539, 11.579], [1.25, 0.537, 7.266], [0.655, 1.933, 5.146], [3.642, 8.702, 6.591], [6.142, 5.999, 8.903], [6.882, 9.005, 13.766], [5.109, 6.923, 9.961], [10.06, 1.3, 8.914], [9.491, 3.932, 13.26], [0.728, 7.141, 7.782], [4.804, 2.092, 9.838], [9.621, 7.134, 5.235], [8.644, 1.46, 8.12], [10.139, 5.967, 7.539], [3.02, 0.403, 5.473], [5.819, 1.718, 11.028], [10.028, 2.406, 12.738], [6.12, 10.382, 14.051], [7.644, 9.119, 12.29], [1.022, 10.261, 12.01], [0.893, 5.614, 15.762], [0.461, 9.756, 5.04], [7.019, 3.936, 17.262], [0.999, 1.764, 8.303], [4.649, 6.202, 11.31], [2.16, 6.698, 7.13], [0.802, 7.159, 9.418], [3.403, 10.408, 10.436], [4.944, 6.432, 6.667], [1.363, 0.512, 5.649], [7.777, 2.447, 9.044], [10.256, 7.633, 11.681], [7.773, 0.113, 7.894], [3.608, 1.075, 9.406], [8.379, 9.39, 5.724], [3.452, 3.706, 18.983], [7.14, 9.61, 6.781], [4.124, 10.233, 6.53], [3.674, 7.267, 7.302], [5.82, 7.797, 13.71], [10.28, 2.947, 6.13], [1.159, 7.049, 11.049], [8.492, 6.31, 16.234], [1.436, 8.47, 15.479], [8.246, 3.086, 10.457], [4.994, 1.484, 12.367], [0.056, 8.493, 7.187], [9.87, 8.713, 5.734], [7.101, 9.326, 10.736], [3.341, 1.094, 19.327], [9.266, 2.171, 11.304], [6.829, 3.006, 11.337], [9.686, 1.137, 13.679], [8.814, 4.553, 10.16], [9.252, 5.818, 6.183], [8.962, 2.128, 6.668], [5.898, 8.282, 10.422], [4.667, 0.416, 13.555], [9.746, 4.379, 5.539], [3.961, 7.389, 8.897], [6.796, 8.162, 7.444], [7.65, 5.815, 6.589], [4.055, 0.388, 8.024], [0.745, 3.134, 7.446], [2.247, 1.961, 9.261], [5.093, 6.22, 23.357], [8.64, 6.471, 21.233], [5.312, -0.08, 18.945], [8.572, 5.224, 19.6], [5.092, 2.336, 24.83], [6.811, 7.925, 20.732], [3.342, 3.632, 24.46], [1.553, -0.091, 19.624], [1.593, 2.337, 24.832], [6.844, 8.883, 24.458], [10.343, -0.146, 23.072], [6.843, 2.383, 22.876], [2.705, 9.223, 16.076], [5.095, 7.588, 24.828], [5.092, 10.029, 24.882], [7.024, 9.18, 19.155], [3.341, 2.382, 22.875], [3.686, 7.986, 17.269], [3.343, 8.883, 24.458], [8.611, 1.212, 21.202], [6.84, 3.632, 24.46], [10.289, 2.616, 20.804], [4.983, 9.031, 20.575], [1.59, 3.701, 20.801], [3.343, -0.145, 23.068], [1.41, 7.068, 16.391], [8.591, 6.219, 23.358], [10.346, 7.633, 22.872], [10.225, 6.416, 19.243], [8.516, 3.761, 21.01], [10.343, 8.88, 24.459], [1.024, 4.515, 16.923], [3.344, 5.105, 23.071], [10.125, 3.8, 19.068], [8.211, 2.766, 17.052], [1.592, 6.219, 23.356], [10.342, 1.244, 19.308], [-0.08, 9.219, 19.237], [5.114, 1.273, 21.229], [8.593, 7.588, 24.829], [8.592, 10.029, 24.887], [6.819, 2.488, 20.757], [4.952, 4.989, 14.007], [1.58, 1.228, 21.23], [10.344, 2.38, 22.878], [8.625, -0.133, 19.489], [10.357, 7.844, 20.754], [3.42, 2.518, 20.801], [1.678, 1.683, 17.45], [5.094, 0.969, 23.357], [3.344, 7.632, 22.873], [1.592, 4.778, 24.883], [5.092, 4.779, 24.885], [5.152, 5.189, 19.451], [1.593, 0.969, 23.36], [8.594, 2.338, 24.833], [6.868, 3.792, 18.977], [6.915, 1.145, 19.27], [8.589, 4.778, 24.886], [6.841, 5.105, 23.07], [1.655, 6.485, 21.061], [6.846, 7.633, 22.872], [1.592, 7.587, 24.827], [6.845, -0.143, 23.07], [1.594, 10.028, 24.885], [3.318, 7.837, 20.699], [10.342, 3.633, 24.462], [1.64, 9.046, 21.118], [4.97, 6.494, 21.17], [8.626, 8.964, 21.026], [8.595, 0.97, 23.361], [10.34, 5.105, 23.072], [8.2, 5.18, 17.382], [8.952, 9.249, 16.335], [9.836, 5.917, 15.409], [8.667, 6.659, 10.41], [3.719, 3.449, 16.287], [6.833, 6.366, 19.443], [3.788, 9.655, 13.042], [5.633, 5.017, 17.356], [2.468, 7.899, 11.411], [8.92, 0.113, 17.384], [1.546, 8.13, 13.912], [7.076, 4.706, 13.526], [0.814, 4.525, 12.942], [7.344, 6.017, 15.126], [2.625, 9.633, 11.727], [10.127, 9.512, 13.189], [5.179, 9.125, 17.432], [4.09, 1.286, 14.728], [8.18, 9.018, 14.72], [4.945, 2.212, 15.868], [3.91, 6.932, 13.382], [8.59, 7.698, 16.98], [10.18, 2.199, 17.213], [0.064, 9.328, 15.577], [4.65, 4.907, 15.845], [2.85, 8.956, 18.907], [6.297, 3.412, 15.713], [5.135, 3.774, 20.895], [3.577, 6.495, 18.914], [1.59, 5.242, 14.345], [7.616, 6.103, 12.093], [3.307, 2.347, 17.769], [1.511, 5.112, 19.144]]}, "run_times": ["melt and quench of 2 cells with the learned potential PET-MAD, 64 runs (177 atoms): 2,208 to 4,843 s each on 4 vCPUs (AMD EPYC, Intel Xeon).", "r²SCAN relaxation, 127 runs (177 atoms): 506 to 12,526 s each on 16 vCPUs (AMD EPYC, Intel Xeon).", "HSE06 single point, 4 runs (177 atoms): 598 to 713 s each on 16 vCPUs (AMD EPYC).", "r²SCAN relaxation, with no result as it passed its time limit: 21,604 s on 16 vCPUs (AMD EPYC)."]}